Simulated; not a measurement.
{"formula": "Sc3Ir2Ga3", "space_group": "P-62m", "property": "orbital make-up of the electronic states", "method": {"name": "r²SCAN, with Löwdin's projections of the states", "program": "our DFT code", "known_error": "In our tests on 61 crystals, our DFT code and VASP agreed within 0.05 eV on a centre and 1 point on a share nine times in ten, but another choice of orbitals often changes a share by 10 to 60% of itself, and typically moves a centre by 0.1 eV, or by 0.3 for an early metal's d and 0.7 for a metal's p."}, "notes": ["Our DFT code projects the states on free atoms' orbitals, made orthogonal by Löwdin's method, and our own script averages over energy, so counts and shares are approximate.", "A shell's centre is the mean energy of the middle 80% of its filled states, over all its element's atoms, and its marks are the means around their 10% and 90% points. Its count includes its share of the bonds, so a formally empty shell has one too.", "Energies are from the Fermi level, and states are counted down to −12 eV, or −17 for Sc 3d, Ga 4s and Ga 4p. A shell may have gaps between its marks, so its centre is a mean and needn't be a level. Weight in a distant band can pull a mark far out, and the centre too.", "Densities of states are of both spins, and are converged to about 5%, except beside narrow peaks and in dips. Those at the Fermi level are averaged over about 0.1 eV, so beside a steep edge they take in its tail.", "The rest of the states lies in shells that aren't named, such as most elements' outer s, or in no orbital, as between the atoms. Most metals' empty p shells aren't projected on, so their neighbours' counts and shares take in part of that weight.", "The d shell of Sc is wide enough to take in part of the neighbours' states, so its weight in the filled states and at the Fermi level can be too high.", "These states are calculated without spin–orbit coupling, which would split Ir 5d."], "structure": {"cell": {"a": 7.003, "c": 3.358}, "sites": [["Sc", "3f", 0.4098, 0, 0], ["Ir", "2d", "1/3", "2/3", 0.5], ["Ga", "3g", 0.7649, 0, 0.5]], "relaxed_in": "r²SCAN", "starting_structure": "a calculated one from the Alexandria database"}, "values": {"filled_shells": {"Sc 3d": {"electrons_per_atom": 1.8, "centre_eV": -2.43, "lower_mark_eV": -5.3, "upper_mark_eV": -0.4}, "Ir 5d": {"electrons_per_atom": 8.1, "centre_eV": -2.8, "lower_mark_eV": -4.1, "upper_mark_eV": -1.2}, "Ga 4s": {"electrons_per_atom": 1.2, "centre_eV": -6.42, "lower_mark_eV": -8.7, "upper_mark_eV": -1.9}, "Ga 4p": {"electrons_per_atom": 2.2, "centre_eV": -2.89, "lower_mark_eV": -6.7, "upper_mark_eV": -0.4}}, "states_at_the_fermi_level_per_eV_per_atom": 0.47, "mean_states_per_eV_per_atom_in_ranges_from_the_fermi_level": {"−1.5 to 0 eV": 0.57, "−0.3 to 0 eV": 0.61, "0 to 0.3 eV": 0.5, "0 to 1.5 eV": 0.45}, "shares_at_the_fermi_level_percent": {"Ga 4p": 36, "Sc 3d": 34, "Ir 5d": 20, "Ga 4s": 2, "the rest": 8}, "states_at_the_fermi_level_per_eV_per_atom_of_its_element": {"Sc 3d": 0.43, "Ir 5d": 0.37, "Ga 4s": 0.027, "Ga 4p": 0.46}}, "ground_state": {"method": "r²SCAN", "program": "our DFT code", "energy_above_hull_meV_per_atom": 156, "magnetic_order": "none"}, "notes_on_the_results": {"notes": ["Within 1.5 eV of the Fermi level the density of states, per eV and atom and averaged over about 0.1 eV, is highest (0.76) at −0.30 eV. It stays above half of that from −1.48 to +0.83 eV. Within 1.5 eV of the Fermi level it is lowest (0.32) at +1.05 eV."]}, "run_times": {"this_property": ["Our DFT code, r²SCAN single point with density of states (8 atoms, 396 k-points, 2,420-point k-mesh for the density of states): 2.0 min on 4 vCPUs (Intel Xeon)."]}}